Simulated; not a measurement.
{"formula": "ThCu5In", "space_group": "Pnma", "property": "electric field gradients and quadrupole couplings", "method": {"name": "r²SCAN", "program": "dft", "known_error": "In our tests on 74 crystals, 83 quadrupole couplings of various elements lay typically 10% from the measured ones, and within 25% four times in five, though small ones can be far off."}, "notes": ["The gradients are for atoms at rest. Vzz is the tensor's principal value of largest size. A coupling is the size of eQVzz/h, for the isotope's tabulated quadrupole moment Q (Stone, IAEA, INDC(NDS)-0833, 2021). A site's number counts its element's sites in the structure's order.", "Spin–orbit coupling is left out, which can move the gradients at and beside Th and In. In our tests it moved some heavy elements' by next to nothing, and Bi's in Bi₂Se₃ by over half.", "We haven't compared a gradient at Th with measurement, so the known error doesn't cover it."], "caution": "Some of these results are doubtful; see the notes after them.", "values": {"sites": {"Th": {"Vzz_1e21_V_per_m2": 2.78, "asymmetry": 0.19, "isotope": "229Th", "quadrupole_coupling_size_MHz": 209, "highest_NQR_line_MHz": 62.3}, "Cu1": {"Vzz_1e21_V_per_m2": -5.74, "asymmetry": 0.48, "Vzz_axis": "at 33° to its shortest bond (to Cu)", "isotope": "63Cu", "quadrupole_coupling_size_MHz": 30.6, "highest_NQR_line_MHz": 15.9}, "Cu2": {"Vzz_1e21_V_per_m2": -3.27, "asymmetry": 0.76, "Vzz_axis": "at 32° to its shortest bond (to Cu)", "isotope": "63Cu", "quadrupole_coupling_size_MHz": 17.4, "highest_NQR_line_MHz": 9.51}, "Cu3": {"Vzz_1e21_V_per_m2": -4.91, "asymmetry": 0.8, "Vzz_axis": "towards a neighbouring In", "isotope": "63Cu", "quadrupole_coupling_size_MHz": 26.1, "highest_NQR_line_MHz": 14.4}, "Cu4": {"Vzz_1e21_V_per_m2": -2.81, "asymmetry": 0.64, "Vzz_axis": "at 55° to its shortest bond (to Cu)", "isotope": "63Cu", "quadrupole_coupling_size_MHz": 15.0, "highest_NQR_line_MHz": 7.98}, "In": {"Vzz_1e21_V_per_m2": -5.76, "asymmetry": 0.11, "isotope": "115In", "quadrupole_coupling_size_MHz": 108, "highest_NQR_line_MHz": 17.9}}}, "structure": {"cell": {"a": 8.272, "b": 5.05, "c": 10.575}, "sites": [["Th", "4c", 0.2472, 0.25, 0.0597], ["Cu", "4c", 0.0839, 0.25, 0.5165], ["Cu", "4c", 0.1801, 0.25, 0.7451], ["Cu", "4c", 0.4379, 0.25, 0.6076], ["Cu", "8d", 0.0685, 0.0005, 0.3128], ["In", "4c", 0.3608, 0.25, 0.3618]], "relaxed_in": "r²SCAN", "starting_structure": "a calculated one from the Materials Project"}, "ground_state": {"method": "r²SCAN", "program": "dft", "energy_above_hull_meV_per_atom": 0, "magnetic_order": "none"}, "notes_on_the_results": {"notes": ["By Löwdin's projections, Cu1's d orbitals hold 9.69 electrons, and dxy + dx²−y² − (dxz + dyz)/2 − dz² is −0.02, with z along the axis of Vzz; Cu2's d orbitals hold 9.75 electrons, and dxy + dx²−y² − (dxz + dyz)/2 − dz² is −0.02, with z along the axis of Vzz; Cu3's d orbitals hold 9.71 electrons, and dxy + dx²−y² − (dxz + dyz)/2 − dz² is −0.01, with z along the axis of Vzz. These counts move charge from anions to cations, so they compare only between sites with like neighbours, and to about 0.03 electron. A positive imbalance makes Vzz more positive, but uneven p orbitals, which aren't counted, often outweigh it.", "At Th and In, a coarser mesh of k-points may change the gradient by up to a quarter, or by 0.04 × 10²¹ V/m² where it is small."]}, "run_times": {"this_property": ["r²SCAN single point with electric field gradients, 2 runs (28 atoms): 35 s (240 k-points) and 48 s (120 k-points) on 16 vCPUs.", "r²SCAN single point (28 atoms, 200 k-points): 37 s on 16 vCPUs (AMD EPYC).", "Together these used 32 vCPU-minutes."]}}